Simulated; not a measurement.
{"formula": "ZnAs2", "space_group": "P2_1/c", "property": "the gap in a hybrid made for molecules, with unscreened exchange at long range", "method": {"name": "a long-range corrected hybrid, starting from the crystal as relaxed in r²SCAN", "program": "dft", "settings": {"hybrid": "LC-wPBE"}, "run_in": "LC-ωPBE", "as_run": ["The DFT code calculated the crystal as relaxed in r²SCAN, with no atom moved, in LC-ωPBE, which has no exact exchange at short range and 100% at long range, on PBE."], "in_general": "CAM-B3LYP (Yanai et al., 2004) and LC-ωPBE (Vydrov and Scuseria, 2006) lack a crystal's screening. Spin–orbit coupling and zero-point motion are left out. Allowing for those, in our tests CAM-B3LYP's gaps were 1 to 3 eV too wide in semiconductors and main-group oxides, and LC-ωPBE's 4 to 5, reaching 5 and 7 with partly filled d shells. CAM-B3LYP was within about 1 eV in alkali halides and alkaline-earth fluorides. The DFT code gives the levels and the moments. Our own scripts find the band edges, taking levels between the k-mesh's points from a like hybrid of shorter range."}, "notes": ["The DFT code calculated the crystal as relaxed in r²SCAN, with no atom moved, in LC-ωPBE, which has no exact exchange at short range and 100% at long range, on PBE."], "values": {"band_gap_by_LC-ωPBE_in_eV": 5.12}, "structure": {"cell": {"a": 9.274, "b": 7.69, "c": 8.015, "beta": 102.48}, "sites": [["Zn", "4e", 0.0817, 0.2493, 0.3946], ["Zn", "4e", 0.3888, 0.6002, 0.2232], ["As", "4e", 0.067, 0.7442, 0.8924], ["As", "4e", 0.2377, 0.5127, 0.4329], ["As", "4e", 0.2434, 0.5082, 0.9364], ["As", "4e", 0.3852, 0.5759, 0.7194]], "relaxed_in": "r²SCAN", "starting_structure": "a measured one from the Crystallography Open Database"}, "notes_on_the_results": {"notes": ["Band gap (LC-ωPBE): 5.12 eV, direct, at Γ. r²SCAN's own gap is 0.52 eV, and direct."]}, "run_times": {"this_calculation": ["LC-ωPBE single point (24 atoms, 30 k-points): 3.2 min on 32 vCPUs (AMD EPYC).", "The DFT code, double-range-separated hybrid single point with band energies (24 atoms, 30 k-points, bands at 3 k-points): 6.2 min on 32 vCPUs (AMD EPYC).", "Together these used 5.0 vCPU-hours."]}}